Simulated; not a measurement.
{"formula": "Y4NBr2Cl3", "space_group": "C2/m", "property": "relaxed structure and formation energy", "method": {"name": "r²SCAN", "program": "dft", "known_error": "On oxides and halides in our tests, it missed measured formation enthalpies by 0.07 eV per atom and volumes by 1% on average. Its competing phases and elements may have used any of our builds. Put on one zero, their energies agreed within 0.13 meV per atom in nine of ten, but about one magnetic run in fifty ended in another state."}, "notes": ["A learned potential took the relaxation's first steps, and DFT finished it. No distortion of lower symmetry was looked for, except any that an order of spins or orbitals brings, so the crystal may be unstable against one.", "The hull is built from a list of measured and predicted phases of these elements, in the same method. Most of those were relaxed by a learned potential and then loosely by DFT, which in a few left the potential's cell as it was.", "In our tests the cohesive energies of 22 transition metals missed by 0.4 eV per atom on average, and a compound carries its elements' errors in proportion.", "A label such as Y1 counts that element's sites, in the structure's order.", "Our list of phases has no other structure of this formula, so none was compared."], "caution": "Some of these results are doubtful; see the notes after them.", "structure": {"cell": {"a": 17.202, "b": 3.685, "c": 7.707, "beta": 102.97}, "sites": [["Y", "4i", 0.1391, 0, 0.076], ["Y", "4i", 0.4993, 0, 0.2068], ["N", "2a", 0, 0, 0], ["Br", "4i", 0.3274, 0, 0.1867], ["Cl", "2c", 0, 0, 0.5], ["Cl", "4i", 0.3405, 0, 0.6586]], "relaxed_in": "r²SCAN", "before_relaxation": {"source": "a calculated one from the Open Quantum Materials Database", "space_group": "C2/m", "cell": {"a": 17.38, "b": 3.692, "c": 7.77, "beta": 102.91}, "sites": [["Y", "4i", 0.1382, 0, 0.0748], ["Y", "4i", 0.4993, 0, 0.2074], ["N", "2a", 0, 0, 0], ["Br", "4i", 0.3282, 0, 0.1858], ["Cl", "2c", 0, 0, 0.5], ["Cl", "4i", 0.3414, 0, 0.6611]]}}, "values": {"formation_energy_eV_per_atom": -2.024, "energy_above_hull_meV_per_atom": 54, "cohesive_energy_eV_per_atom": 4.81, "band_gap_eV": 0.0, "states_at_fermi_level_per_eV_per_atom": 0.06, "unenhanced_sommerfeld_coefficient_mJ_per_K2_per_mol_of_atoms": 0.14, "density_g_per_cm3": 4.44, "volume_Å3_per_atom": 23.8, "magnetic_order": "none", "dimensions_of_bonding": 3, "is_polar": false, "nearest_neighbours_Å": {"Y–N": 2.33, "Y–Cl": 2.72, "Y–Br": 2.89}, "neighbours": {"Y1": "1 N at 2.33 Å, 2 Cl at 2.72 Å, 3 Br (2 at 2.89 and 1 at 3.16 Å) and 6 Y (2 at 3.36, 2 at 3.39 and 2 at 3.68 Å) [YNCl₂Br₃ octahedron, angles 79 to 100°]", "Y2": "2 N at 2.44 Å (98° apart), 3 Cl (1 at 2.72 and 2 at 2.91 Å), 1 Br at 2.93 Å and 5 Y (1 at 3.19, 2 at 3.36 and 2 at 3.39 Å) [YN₂Cl₃Br octahedron, angles 78 to 98°]", "N": "6 Y (2 at 2.33 and 4 at 2.44 Å)", "Br": "4 Y (2 at 2.89, 1 at 2.93 and 1 at 3.16 Å)", "Cl1": "4 Y at 2.91 Å", "Cl2": "3 Y at 2.72 Å"}, "lowest_mixture_of_other_formulas": [{"formula": "Y2Br2Cl", "space_group": "C2/m", "share_of_atoms": 0.5, "formation_energy_eV_per_atom": -1.904, "structure_is_from": "OQMD"}, {"formula": "Y2NCl2", "space_group": "P-3m1", "share_of_atoms": 0.5, "formation_energy_eV_per_atom": -2.252, "structure_is_by_analogy": true}], "energy_above_that_mixture_meV_per_atom": 54}, "notes_on_the_results": {"notes": ["The states at the Fermi level are averaged over about 0.1 eV. Its bands overlap so little that this average may be what gives it most of them, so they and the Sommerfeld coefficient are only rough.", "Through its 1 N, 3 Br and 2 Cl, Y1 shares edges with 8 Y, and corners with 2 Y (Y–N/Br–Y 168 to 180°). Through its 2 N, 1 Br and 3 Cl, Y2 shares edges with 8 Y, and corners with 5 Y (Y–N/Cl/Br–Y 168 to 180°).", "The formation energy is relative to hcp Y (ferromagnetic in r²SCAN, unlike the real metal; the moments lower that metal by about 40 meV per Y atom), N₂ molecules, solid Br₂ and Cl₂ molecules.", "No lower state came from starting with parallel spins.", "It has no gap, as the valence and conduction bands overlap, by at least 0.13 eV.", "Its bands, in r²SCAN, touch or overlap only slightly, and that functional can close a real gap."]}, "run_times": {"relaxation_and_ground_state": ["The learned potential PET-MAD, first guess at the structure, which DFT may not use (10 atoms): 11 s on 4 vCPUs (Intel Xeon).", "r²SCAN single point, 5 runs (10 atoms): from 15 s (36 k-points, spin-polarised) to 31 s (192 k-points) on 4 vCPUs (Intel Xeon), summing to 99 s.", "r²SCAN single point (10 atoms, 392 k-points): 10 s on 16 vCPUs (Intel Xeon).", "r²SCAN relaxation, 2 runs (10 atoms): 9 s (96 k-points, 6 steps) and 12 s (200 k-points, 4 steps) on 16 vCPUs (Intel Xeon).", "r²SCAN single point with band energies, 2 runs (10 atoms, 96 k-points): 6 s (bands at 75 k-points) and 14 s (bands at 180 k-points) on 16 vCPUs (Intel Xeon).", "r²SCAN single point with band energies (10 atoms, 96 k-points, bands at 22 k-points): 23 s on 4 vCPUs (Intel Xeon).", "Together these used 22 vCPU-minutes."]}}